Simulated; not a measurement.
{"fragment": "CH3OH", "formula": "CH4O", "face": "tetragonal MoSi₂(110)", "about": "Part of a network of reactions for the thermal atomic layer deposition of MoSi2 on itself. The slab was cut from the crystal at rev-vdW-DF2's lattice (a = 3.215, c = 7.867 Å), and is 6.8 Å thick, with its lowest 50% of atoms held and Mo and Si outermost. In rev-vdW-DF2 its surface energy is 8% above that of the lowest face that was tried, (112), at chemical potentials midway between those of the film's equilibria with its two neighbouring solids. In rev-vdW-DF2's tests of this slab with Cl, CO and an adatom, a finer k-mesh than the energies' moved an energy of adsorption by up to 0.005 eV (0.2%), a wider cell (where the site was the same) by 0.007 eV (0.3%), and more held layers by 0.04 eV (2.1%), where the percentages are of those energies' mean size. The film is taken to be this form of the crystal, though it may grow in another, or be amorphous.", "method": "Plane-wave PAW DFT. rev-vdW-DF2 made the structures and vibrations, from starts that learned potentials proposed, and r²SCAN+rVV10, optB88-vdW and RPBE are single points on those structures. optB88-vdW is close kin to rev-vdW-DF2, so their agreement shows little, and RPBE has no dispersion, so it binds large fragments too weakly. A star marks what is adsorbed. Each fragment is alone in its cell on a clean face, where a film that grows is crowded and rough. Energies are electronic, with no zero-point energy unless they say so. The slab is Mo28Si56, with its lowest 42 atoms held, in a cell of 1.25 nm² by 25 Å, with a dipole correction. Its k-mesh is 2×2 shifted for structures and 3×3 for energies, which are extrapolated from a Gaussian smearing of 0.2 eV. Each energy had a search for lower electronic states. rev-vdW-DF2's also tested for a magnet, and the other methods have spin only where it found one. Free molecules and solids were relaxed in rev-vdW-DF2 too, in cells and meshes of their own, and each method has one cutoff for them and the slab. Atoms count as bonded within 1.22 times the sum of their covalent radii plus 0.1 Å, and hollows of different stacking aren't told apart. Wavenumbers are with the slab held still, so by the reduced mass the stretch of a bond to one of its atoms is too low, by up to about half where that atom is much the lighter.", "search": "The learned potential PET-MAD relaxed 40 starts, which were made by docking it at random sites. It then tried 16 changes to the lowest. Another learned potential relaxed 96 more starts. DFT relaxed 4 of the proposed structures.", "known_errors": ["Against 9 binding energies of H, O and small molecules on Ru, Rh and Ir, derived from measurements, the mean absolute error was 0.33 eV (29% of the mean size) in rev-vdW-DF2, 0.49 (43%) in r²SCAN+rVV10, 0.33 (29%) in optB88-vdW and 0.29 (25%) in RPBE. In rev-vdW-DF2, all of them were too strong. RPBE's error is mostly that of NH₃ and two alkanes, which it binds too weakly or not at all. In rev-vdW-DF2, 7 differences between them of over 0.2 eV (0.61 on average) were 25% off, and 100% had the right sign. So rev-vdW-DF2 missed our pass mark (0.2 eV and 25%, with differences under 50% off and 85% right in sign). Trends between faces are barely tested. No measured case had a halogen, a precursor or a large ligand, or was on Mo or a compound.", "A random 75 early fragments were searched again, about three times as hard and from another seed. In rev-vdW-DF2 that found a state over 0.1 eV lower (3% of a mean formation energy) in 6 of them, by at most 0.8 eV. The larger ones among them had had about 50 to 65 starts on PET-MAD, where later ones have 112."], "adsorption_energy_eV": {"reaction": "CH3OH(g) → CH3OH*", "rev-vdW-DF2": -0.88, "r²SCAN+rVV10": -0.96, "optB88-vdW": -0.9, "RPBE": -0.28, "range": "0.68 eV, 90% of their mean size (0.08 eV without RPBE)", "signs": "agree"}, "formation_energy_eV": {"reaction": "CH4(g) + H2O(g) → CH3OH* + H2(g)", "rev-vdW-DF2": 0.3, "r²SCAN+rVV10": 0.32, "optB88-vdW": 0.25, "RPBE": 1.01, "range": "0.76 eV, 162% of their mean size (0.07 eV without RPBE)", "signs": "agree"}, "desorption": {"about": "Whole, by detailed balance with an ideal gas, assuming that every collision sticks with no barrier, on 15 sites a nm². It may react sooner. The adsorbate's atoms vibrate harmonically on a rigid slab, with imaginary modes and those under 50 cm⁻¹ raised to that, which understates the entropy of what is loosely bound.", "°C": [200, 300, 400], "rev-vdW-DF2_zero_point_change_on_adsorbing_eV": 0.06, "free_energy_of_adsorption_at_10_Pa_eV": {"rev-vdW-DF2": [0.32, 0.55, 0.78], "r²SCAN+rVV10": [0.24, 0.47, 0.71], "optB88-vdW": [0.3, 0.53, 0.76]}, "log10_rate_constant_per_s": {"rev-vdW-DF2": [7.6, 9.0, 10.0], "r²SCAN+rVV10": [6.7, 8.3, 9.4], "optB88-vdW": [7.3, 8.8, 9.8], "range": [0.9, 0.7, 0.6]}, "unbound_at_this_structure_or_too_weakly_bound_for_a_rate_in": ["RPBE"]}, "in_rev-vdW-DF2": {"bonded": "O to 1 Mo", "bonds_to_the_slab_Å": {"O5–Mo(s)": [2.32]}, "own_bonds_Å": {"C1–H2": 1.1, "C1–H3": 1.1, "C1–H4": 1.1, "C1–O5": 1.45, "O5–H6": 0.98}, "bader_charge_e": -0.0, "bader_charges_e": {"C1": 0.45, "H2": 0.04, "H3": 0.02, "H4": 0.02, "O5": -1.09, "H6": 0.56}, "work_function_eV": {"clean": 4.45, "with_it": 3.86}, "d_band_centre_of_the_bonded_atoms_when_clean_eV": -0.11, "largest_move_of_a_slab_atom_Å": 0.06, "wavenumbers_cm-1": "30 83 96 169 191 266 464 968 1046 1133 1304 1411 1435 1443 2930 3008 3049 3574", "structure_Å": "C1 0.00 0.00 3.17; H2 -0.15 -1.07 2.99; H3 0.33 0.17 4.21; H4 -0.94 0.54 2.97; O5 1.04 0.42 2.27; H6 1.25 1.36 2.43; Mo(s) 0.91 0.31 -0.05"}, "run_times": ["a search for a fragment's poses with the learned potential PET-MAD (90 atoms): 319 s on 16 vCPUs (AMD EPYC).", "relaxations with a learned potential, and not DFT (90 atoms): 20 s on one shared H100.", "rev-vdW-DF2 relaxation of a slab, 5 runs (84 to 90 atoms): 23 to 457 s each on 16 vCPUs (AMD EPYC, Intel Xeon).", "rev-vdW-DF2 single point on a slab, with a search for lower electronic states, 3 runs (84 to 90 atoms): 23 to 340 s each on 16 vCPUs (AMD EPYC, Intel Xeon).", "r²SCAN+rVV10 single point on a slab, with a search for lower electronic states, 2 runs (84 to 90 atoms): 89 to 110 s each on 16 vCPUs (AMD EPYC).", "optB88-vdW single point on a slab, with a search for lower electronic states, 2 runs (84 to 90 atoms): 34 to 70 s each on 16 vCPUs (AMD EPYC, Intel Xeon).", "RPBE single point on a slab, with a search for lower electronic states, 2 runs (84 to 90 atoms): 34 to 37 s each on 16 vCPUs (AMD EPYC).", "rev-vdW-DF2 force constants of an adsorbate by finite differences in the DFT code (90 atoms): 630 s on 16 vCPUs (AMD EPYC)."]}